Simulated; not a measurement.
{"formula": "NbO(PO4)", "space_group": "P2_1/c", "property": "band gap", "method": {"name": "HSE06, without phonons or spin–orbit coupling, but for the values that name the coupling", "program": "dft"}, "values": {"band_gap_eV": 4.11, "gap_type": "direct", "valence_top_at": "Γ", "conduction_bottom_at": "Γ", "least_direct_gap_eV": 4.11, "band_gap_with_spin_orbit_eV": 4.11}, "structure": {"cell": {"a": 13.106, "b": 5.309, "c": 13.293, "beta": 120.21}, "sites": [["Nb", "4e", 0.0625, 0.2437, 0.1979], ["Nb", "4e", 0.4376, 0.7456, 0.1353], ["P", "4e", 0.1539, 0.7349, 0.091], ["P", "4e", 0.3461, 0.2381, 0.9378], ["O", "4e", 0.0085, 0.5367, 0.2394], ["O", "4e", 0.0819, 0.7363, 0.4583], ["O", "4e", 0.1193, 0.5594, 0.6482], ["O", "4e", 0.1354, 0.0261, 0.6263], ["O", "4e", 0.2148, 0.2484, 0.3442], ["O", "4e", 0.2848, 0.7311, 0.6291], ["O", "4e", 0.3722, 0.5224, 0.493], ["O", "4e", 0.3723, 0.0562, 0.5275], ["O", "4e", 0.4187, 0.2162, 0.378], ["O", "4e", 0.4975, 0.0329, 0.2328]], "relaxed_in": "r²SCAN", "starting_structure": "a measured one from the Crystallography Open Database"}, "ground_state": {"method": "r²SCAN", "program": "dft", "energy_above_hull_meV_per_atom": 0, "band_gap_eV": 3.09, "magnetic_order": "none"}, "notes_on_the_results": {"notes": ["Spin–orbit coupling doesn't change the gap in r²SCAN on this structure, and so is taken not to change HSE06's."], "on_the_method": {"known_error": "In our tests on 35 oxides of early transition metals to which it gave over 4 eV, HSE06's gap was always wider than the measured one, mostly an edge of absorption, by 1.0 eV on average."}}, "run_times": {"this_property": ["HSE06 single point with band energies (56 atoms, 12 k-points, bands at 6 k-points): 40 s on 32 vCPUs (AMD EPYC).", "r²SCAN+SOC single point with band energies (56 atoms, 15 k-points, with a search for the band edges over many further k-points): 54 s on 16 vCPUs (AMD EPYC).", "Together these used 36 vCPU-minutes.", "Of these, the runs added for a study of the band edges with spin–orbit coupling (methods run: r²SCAN+SOC) used 14 vCPU-minutes.", "A calculation may also rest on runs that weren't added for it."]}}